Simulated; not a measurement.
{"formula": "ZrO2", "space_group": "P2_1/c", "property": "point defect", "of": {"defect": "Mg on Zr's site"}, "method": {"name": "r²SCAN supercell at one k-point, searched from several starting structures in PBEsol, corrected for its size, and set against HSE06's band edges, with the energies of the states that are stable or nearly so from a larger supercell of 144 atoms", "program": "VASP 6.6.1, with our DFT code for the band edges and the permittivity, and pydefect 0.10.1 for the correction", "known_error": "This sort of defect wasn't checked systematically, but donors' levels deeper than 0.1 eV were 0.4 eV from measured ones on average, and anion vacancies' 0.6 eV; formation energies were 0.5 eV off for Schottky and Frenkel pairs, nearly all in halides, and a like calculation of neutral oxygen vacancies was 0.8 eV off; those tests had no larger supercell."}, "notes": ["Charges from +2 to −2 were calculated, in a supercell of 72 atoms whose images lie 9.6 Å apart. There, at one mean-value k-point, away from Γ, VASP relaxed 54 defect structures with PBEsol, and then, with r²SCAN, the best at each charge that the defect held. A relaxation stops, often at its first step in the second functional, once it is predicted to gain under 4 meV more in the first or 8 meV in the second, and that gain is counted. One that runs out of steps may have up to 50 meV left. The size correction (after Kumagai and Oba) uses a static permittivity of 17 to 23 by axis.", "This Mg has no valence electron left to give once the defect's charge is −2, so at 0 the further holes are on the host's atoms. Only the nearest neighbours are listed, so longer bonds may be left out. HSE06 often makes so wide a gap too narrow, by a few tenths of an eV or, in the widest, by over 2 eV, so levels may lie further from one edge or both than is given, and one just inside the true gap may be missed. The edges' error also passes into the formation energies of charged states, and of those with a shallow or localised carrier.", "The remaining notes are on the crystal's structure and ground state.", "The gap in r²SCAN is typically 20 to 30% too narrow, by our tests."], "caution": "Some of these results are doubtful; see the notes after them.", "values": {"host_band_gap_eV": 5.21, "stable_charges": [0, -2], "further_charges_may_be_stable": true, "transition_levels": [{"charges": "0/-2", "above_valence_band_eV": 1.26, "below_conduction_band_eV": 3.95}], "formation_energy_with_fermi_level_at_valence_band_top_eV": {"0": 3.2, "-2": 5.71}, "formation_energy_with_fermi_level_in_mid_gap_eV": 0.51, "growth_for_these_energies": {"favours_the_defect": "most", "chemical_potentials_from_elements_at_0_K_eV": {"Mg": -4.85, "Zr": -9.03}, "in_equilibrium_with": ["O₂ gas at 1000 K and 1 bar", "solid MgO from the Materials Project"]}}, "structure": {"cell": {"a": 5.154, "b": 5.225, "c": 5.332, "beta": 99.41}, "sites": [["Zr", "4e", 0.2239, 0.0422, 0.2903], ["O", "4e", 0.0503, 0.7427, 0.5222], ["O", "4e", 0.4313, 0.1674, 0.6551]], "relaxed_in": "r²SCAN", "starting_structure": "a measured one from the Crystallography Open Database"}, "ground_state": {"method": "r²SCAN", "program": "our DFT code", "energy_above_hull_meV_per_atom": 0, "magnetic_order": "none"}, "notes_on_the_results": {"notes": ["Aligned by the mean electrostatic potential, HSE06's valence-band top lies 0.70 eV below r²SCAN's, and its conduction-band bottom 0.36 eV above r²SCAN's, whose gap is 4.15 eV with the supercell's settings. Unless it is said below, a deep level stays put while those edges move, so its depth changes by that edge's shift.", "With r²SCAN, VASP also relaxed the states that are stable or nearly so in a larger supercell, of 144 atoms whose images lie 12.5 Å apart, and corrected them likewise. That changed their energies by +0.04 eV at +1, +0.07 eV at 0, −0.02 eV at −1, +0.02 eV at −1 with the hole trapped and +0.06 eV at −2. The results include those changes, while the structures, the relaxation that follows a capture and any other state's energy are the first cell's. Counting from the valence-band top, the first cell alone gave (+1/0) at 0.88 eV; (0/−2) at 1.26 eV. Not all of that is settled.", "The level (0/−2) takes more than one electron at once, but there the charge −1 lies 0.03 eV higher with its hole self-trapped (and its self-interaction taken out), so near that a negative U isn't shown.", "At a charge of −2, it has 7 O at 2.05 to 2.46 Å, where Zr had 7 O at 2.05 to 2.27 Å. At a charge of 0, it has 7 O at 2.05 to 2.36 Å, where Zr had 7 O at 2.05 to 2.27 Å, and one O atom has moved 0.8 Å off its site, and two O have formed a bond of 1.50 Å. At a charge of +1, with one unpaired electron and 82% of the atoms' spin on two O, it has 7 O at 2.03 to 2.40 Å, where Zr had 7 O at 2.05 to 2.27 Å, and lies 0.4 Å off the site, and one O atom has moved 1.2 Å off its site, and two O have formed a bond of 1.36 Å.", "The following capture's numbers are only for information, and aren't settled, since one of its two states is never stable. At a charge of −1 the defect can capture an electron from the conduction-band bottom, which frees 3.99 eV. The atoms then move, by 2.2 amu^½ Å in mass-weighted distance, and give 1.26 eV to phonons, so the emission peaks at 2.73 eV. Of that relaxation, 0.37 eV is the correction for the cell's size, mostly for the ions' polarisation beyond it. The motion and its forces are only those within the cell. By the forces that set off that motion, the phonons' mean energy is 54 meV, and so the Huang–Rhys factor is 23. That makes the band 0.61 eV wide at half its height in the cold, and 0.70 eV at 300 K. The two states' parabolas cross 1.5 eV up, which is the classical barrier to capture without light. Any error in HSE06's gap passes into these energies. This capture is at the level (−1/−2), 1.22 eV above the valence-band top and 3.99 eV below the conduction-band bottom. That isn't among the levels above, since the state at a charge of −1 misses being stable by 0.03 eV where it comes nearest. In that state the hole traps itself. 76% of its orbital is on one O. The O's 2 bonds to Zr, of 2.00 to 2.09 Å, lengthen by between 0.15 and 0.19 Å, and its bond to Mg, of 2.08 Å, lengthens by 0.05 Å.", "At a charge of +1, but for the move of the valence-band top to HSE06's, holes are bound hardly more deeply than in the perfect crystal, if at all, and may lie on the host. So that charge isn't counted. Whether a charge more positive than 0 is stable isn't known, since that turns on an energy that this method can't give.", "These numbers aren't settled, and are only for information. With the Fermi level at the valence-band top, the formation energy came out at 2.29 eV at a charge of +1. Counted from the valence-band top, the runs put the level (+1/0) at 0.91 eV.", "With the Fermi level at the valence-band top, the formation energy is 4.49 eV at a charge of −1. By these runs that charge is never stable.", "O₂ is taken as no richer than at 1000 K and 1 bar, and all else is at 0 K. With the Fermi level less than 2.35 eV below the conduction-band bottom its energy is below zero, so it would form until it had pushed the Fermi level back.", "This defect has no settled list of stable charges in HSE06, so the functionals aren't compared on those, or on whether it has donor or acceptor levels. The one level that can be compared is (0/−2): r²SCAN and HSE06 put it 24% and 26% of the way up their gaps, and differ by 2% of the gap. Levels that aren't settled in HSE06 are left out of this comparison, and the functionals may differ more on those. These results aren't independent: the hybrid starts from r²SCAN's structures and spins and tries no other charge, and r²SCAN takes HSE06's band edges. The defect wasn't calculated in DD-RSH-CAM.", "Across a series of dopants on Zr's site in this crystal, r²SCAN, HSE06 and DD-RSH-CAM mostly agree on the trend of the levels that all three give as values. Among 13 dopants, 30 pairs of those levels have the same charges and lie at least 5% of the gap apart in some functional, and all three put 29 of these pairs in the same order. That leaves out any level that one of them doesn't settle, on which they may agree less. On whether a dopant can turn positive, negative, both or neither anywhere in the gap, they agree for 10 of the 10 whose stable charges all three give."]}, "run_times": {"this_property": ["Our DFT code, r²SCAN single point (12 atoms, 72 k-points): 8 s on 4 vCPUs (AMD EPYC).", "Our DFT code, HSE06 single point with band energies (12 atoms, 40 k-points, bands at 5 k-points): 29 s on 16 vCPUs (AMD EPYC).", "Our DFT code, r²SCAN single point with band energies (12 atoms, 126 k-points, bands at 4 k-points): 7 s on 4 vCPUs (AMD EPYC).", "Our DFT code, r²SCAN DFPT Γ-point phonons, permittivity and Born charges with their ground state (12 atoms, 72 k-points, further k-points of its own for the field's response): 28 s on 16 vCPUs (Intel Xeon).", "pydefect, finite-size charge corrections, 50 runs: 2 to 5 s each on 4 vCPUs (AMD EPYC), summing to 1.9 min.", "Its runs, timed or not, include those on the perfect crystal, and any on an element, but not those behind its hull of competing phases."]}}